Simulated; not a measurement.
{"material": "Ag(001) on NaCl(001) (rock salt structure)", "family": "metal films on oxides and halides", "design": {"metal": "Ag(001)", "substrate": "NaCl(001)"}, "interface": "Ag(001) on NaCl(001) (rock salt structure)", "metal_structure": "fcc", "model": "A clean film on a clean face, at 0 K. It is strained to a common cell with at least six of its atoms to a layer, and never to a smaller one or a multiple of that, even where the two lattices match, so it usually meets the face at many different sites. The work of adhesion is the work to part them, or twice the metal's surface energy if that is less. The contact angle follows from it by the Young–Dupré equation.", "method": "r²SCAN+rVV10 with PAW, in the DFT code. The learned potential PET-MAD searched for the face's reconstruction and the film's placing, and DFT relaxed the lowest that it found, with the ceramic's lower half held and the film's outer layers rigid. There is no dipole correction. Each material's crystal, the ceramic's surface energy and the metal's were calculated once beforehand, and aren't among this design's timed runs. The crystals are from the DFT code, and a surface energy whose method isn't given above is from the DFT code.", "check_against_measurements": {"summary": "The work of adhesion was compared with published wetting, mostly read at second hand (Harding 1970, Ogino 1973, Li 1992, Gladkikh 2015, and others). Nearly all is of liquid drops, whose works were divided by 0.78, the median ratio of the liquids' measured tensions to the calculated surface energies. On 46 pairs, changes were 0.73 J/m² off, against 0.84 for predicting none, but changes of substrate alone were no better than predicting none, and Fe, Co and Ni on silica came out about 1 J/m² too low. So the least change is supported only for a change of metal. A single contact angle, fitted to all pairs, does better, at 0.60. Pairs that reacted in the laboratory were left out, though some are allowed here, such as Ti on MgO. The angle was not scored, and the height and the barrier are unchecked. Three pairs that were found later, on Y₂O₃ and BaTiO₃, were missed by 0.4 to 0.6 J/m², and leave those figures nearly as they are. Only 16 of the listed crystals were compared, so the rest are unchecked, as are films of Sb, Bi and compounds.", "properties": {"work of adhesion": {"bar": "missed, with an error in a change of 0.73 J/m² where at most 0.45 was allowed, and 73% of signs right where 80% were needed", "least_change_taken_as_resolved": "0.8 J/m²"}}, "failed": {"a work of adhesion's change between two substrates": "an error in a change of 0.68 J/m², against a bar of 0.45 and 0.60 for predicting no change"}}, "work_of_adhesion_J_per_m2": 0.4, "work_to_part_J_per_m2": 0.4, "work_to_part_before_sides_relax_J_per_m2": 0.41, "work_to_part_by_PET_MAD_J_per_m2": 0.16, "given_back_as_sides_relax_J_per_m2": {"film": 0.01, "ceramic": 0.0}, "contact_angle_degrees": 134, "metal_surface_energy_J_per_m2": 1.29, "ceramic_surface_energy_mean_of_both_faces_J_per_m2": 0.27, "first_layer_above_highest_ceramic_atom_angstrom": 2.96, "first_layer_to_nearest_ceramic_atom": {"Ag–Na": {"least_angstrom": 3.16, "mean_angstrom": 3.4, "film_atoms": 17, "film_atoms_near_the_least": 12, "near_means_within_angstrom": 0.35}, "Ag–Cl": {"least_angstrom": 2.87, "mean_angstrom": 3.36, "film_atoms": 17, "film_atoms_near_the_least": 5, "near_means_within_angstrom": 0.35}}, "in_the_top_angstrom_of_a_cell_of_the_bare_face": "1 Cl and 1 Na", "area_angstrom2": 139.5, "film_principal_strains": [-0.0061, -0.0061], "angle_as_laid_between_film_shortest_in_plane_bond_and_face_shortest_repeat_degrees": 14.0, "k_mesh": [2, 2, 1], "electron_barrier_with_HSE06_edges_eV": 2.54, "ceramic_HSE06_gap_on_its_mesh_eV": 6.65, "barrier_range_over_the_middle_atoms_eV": 0.06, "barrier_definition": "The bulk's HSE06 conduction edge, lined up on the electrostatic potential at the slab's middle atoms, less the slab's r²SCAN+rVV10 Fermi level. The range is the span of those atoms' line-ups. That span is between single sites of a thin, relaxed slab, and isn't the mean's error. In 173 test designs the innermost atoms alone moved the mean by at most about 0.25 eV.", "structure_relaxed_by_PET_MAD": {"cell_angstrom": [[11.81, 0.0, 0.0], [0.0, 11.81, 0.0], [0.0, 0.0, 25.942]], "elements": ["Na", "Na", "Na", "Na", "Na", "Na", "Na", "Na", "Na", "Cl", "Cl", "Cl", "Cl", "Cl", "Cl", "Cl", "Cl", "Cl", "Na", "Na", "Na", "Na", "Na", "Na", "Na", "Na", "Na", "Cl", "Cl", "Cl", "Cl", "Cl", "Cl", "Cl", "Cl", "Cl", "Na", "Na", "Na", "Na", "Na", "Na", "Na", "Na", "Na", "Cl", "Cl", "Cl", "Cl", "Cl", "Cl", "Cl", "Cl", "Cl", "Ag", "Ag", "Ag", "Ag", "Ag", "Ag", "Ag", "Ag", "Ag", "Ag", "Ag", "Ag", "Ag", "Ag", "Ag", "Ag", "Ag", "Ag", "Ag", "Ag", "Ag", "Ag", "Ag", "Ag", "Ag", "Ag", "Ag", "Ag", "Ag", "Ag", "Ag", "Ag", "Ag", "Ag", "Ag", "Ag", "Ag", "Ag", "Ag", "Ag", "Ag", "Ag", "Ag", "Ag", "Ag", "Ag", "Ag", "Ag", "Ag", "Ag", "Ag", "Ag", "Ag", "Ag", "Ag", "Ag", "Ag", "Ag", "Ag", "Ag", "Ag", "Ag", "Ag", "Ag", "Ag", "Ag", "Ag", "Ag"], "positions_angstrom": [[1.97, 1.969, 5.595], [1.97, 5.905, 5.595], [1.97, 9.842, 5.595], [5.907, 1.969, 5.595], [5.907, 5.905, 5.595], [5.907, 9.842, 5.595], [9.843, 1.969, 5.595], [9.843, 5.905, 5.595], [9.843, 9.842, 5.595], [0.001, 0.0, 5.5], [0.001, 3.937, 5.5], [0.001, 7.873, 5.5], [3.938, 0.0, 5.5], [3.938, 3.937, 5.5], [3.938, 7.873, 5.5], [7.874, 0.0, 5.5], [7.874, 3.937, 5.5], [7.874, 7.873, 5.5], [0.0, 0.0, 8.342], [0.0, 3.937, 8.342], [0.0, 7.873, 8.342], [3.937, 0.0, 8.342], [3.937, 3.937, 8.342], [3.937, 7.873, 8.342], [7.873, 0.0, 8.342], [7.873, 3.937, 8.342], [7.873, 7.873, 8.342], [1.968, 1.968, 8.342], [1.968, 5.905, 8.342], [1.968, 9.842, 8.342], [5.905, 1.968, 8.342], [5.905, 5.905, 8.342], [5.905, 9.842, 8.342], [9.842, 1.968, 8.342], [9.842, 5.905, 8.342], [9.842, 9.842, 8.342], [1.985, 1.965, 11.097], [1.966, 5.905, 11.105], [1.947, 9.842, 11.098], [5.888, 1.95, 11.093], [5.904, 5.922, 11.098], [5.918, 9.824, 11.093], [9.822, 1.984, 11.092], [9.837, 5.885, 11.098], [9.856, 9.857, 11.092], [-0.025, 0.028, 11.195], [0.019, 3.939, 11.217], [0.0, 7.854, 11.214], [3.96, -0.027, 11.198], [3.934, 3.955, 11.216], [3.918, 7.872, 11.215], [7.872, -0.0, 11.201], [7.845, 3.914, 11.195], [7.9, 7.898, 11.198], [18.981, 14.636, 14.204], [16.201, 13.907, 14.263], [13.44, 13.199, 14.33], [10.678, 12.507, 14.203], [19.672, 11.82, 14.11], [18.29, 17.398, 14.331], [15.522, 16.681, 14.156], [12.722, 15.968, 14.155], [9.948, 15.287, 14.261], [17.582, 20.158, 14.261], [14.81, 19.48, 14.157], [12.011, 18.769, 14.157], [21.052, 18.049, 14.33], [16.855, 11.129, 14.201], [14.09, 22.247, 14.331], [11.329, 21.541, 14.262], [20.36, 20.812, 14.202], [20.719, 13.52, 16.254], [17.97, 12.862, 16.253], [15.187, 12.174, 16.337], [12.351, 11.46, 16.337], [9.567, 10.771, 16.254], [20.031, 16.304, 16.337], [17.234, 15.631, 16.304], [14.456, 14.981, 16.292], [11.678, 14.256, 16.303], [19.317, 19.14, 16.337], [16.51, 18.409, 16.293], [13.769, 17.721, 16.214], [11.028, 17.034, 16.291], [18.628, 21.923, 16.252], [15.859, 21.187, 16.303], [13.081, 20.462, 16.292], [10.303, 19.813, 16.303], [18.981, 14.596, 18.404], [16.202, 13.901, 18.404], [13.423, 13.206, 18.404], [10.644, 12.512, 18.404], [19.675, 11.817, 18.404], [18.286, 17.374, 18.404], [15.507, 16.68, 18.404], [12.728, 15.985, 18.404], [9.95, 15.29, 18.404], [17.591, 20.153, 18.404], [14.813, 19.458, 18.404], [12.034, 18.764, 18.404], [21.065, 18.069, 18.404], [16.897, 11.122, 18.404], [14.118, 22.237, 18.404], [11.339, 21.542, 18.404], [20.37, 20.848, 18.404], [20.718, 13.554, 20.442], [17.939, 12.859, 20.442], [15.16, 12.164, 20.442], [12.381, 11.469, 20.442], [9.602, 10.775, 20.442], [20.023, 16.332, 20.442], [17.244, 15.638, 20.442], [14.465, 14.943, 20.442], [11.686, 14.248, 20.442], [19.328, 19.111, 20.442], [16.549, 18.416, 20.442], [13.771, 17.722, 20.442], [10.992, 17.027, 20.442], [18.633, 21.89, 20.442], [15.855, 21.195, 20.442], [13.076, 20.5, 20.442], [10.297, 19.806, 20.442]]}, "structure_relaxed_by_DFT": {"cell_angstrom": [[11.81, 0.0, 0.0], [0.0, 11.81, 0.0], [0.0, 0.0, 25.942]], "elements": ["Na", "Na", "Na", "Na", "Na", "Na", "Na", "Na", "Na", "Cl", "Cl", "Cl", "Cl", "Cl", "Cl", "Cl", "Cl", "Cl", "Na", "Na", "Na", "Na", "Na", "Na", "Na", "Na", "Na", "Cl", "Cl", "Cl", "Cl", "Cl", "Cl", "Cl", "Cl", "Cl", "Na", "Na", "Na", "Na", "Na", "Na", "Na", "Na", "Na", "Cl", "Cl", "Cl", "Cl", "Cl", "Cl", "Cl", "Cl", "Cl", "Ag", "Ag", "Ag", "Ag", "Ag", "Ag", "Ag", "Ag", "Ag", "Ag", "Ag", "Ag", "Ag", "Ag", "Ag", "Ag", "Ag", "Ag", "Ag", "Ag", "Ag", "Ag", "Ag", "Ag", "Ag", "Ag", "Ag", "Ag", "Ag", "Ag", "Ag", "Ag", "Ag", "Ag", "Ag", "Ag", "Ag", "Ag", "Ag", "Ag", "Ag", "Ag", "Ag", "Ag", "Ag", "Ag", "Ag", "Ag", "Ag", "Ag", "Ag", "Ag", "Ag", "Ag", "Ag", "Ag", "Ag", "Ag", "Ag", "Ag", "Ag", "Ag", "Ag", "Ag", "Ag", "Ag", "Ag", "Ag"], "positions_angstrom": [[1.97, 1.969, 5.595], [1.97, 5.905, 5.595], [1.97, 9.842, 5.595], [5.907, 1.969, 5.595], [5.907, 5.905, 5.595], [5.907, 9.842, 5.595], [9.843, 1.969, 5.595], [9.843, 5.905, 5.595], [9.843, 9.842, 5.595], [0.001, 0.0, 5.5], [0.001, 3.937, 5.5], [0.001, 7.873, 5.5], [3.938, 0.0, 5.5], [3.938, 3.937, 5.5], [3.938, 7.873, 5.5], [7.874, 0.0, 5.5], [7.874, 3.937, 5.5], [7.874, 7.873, 5.5], [0.0, 0.0, 8.342], [0.0, 3.937, 8.342], [0.0, 7.873, 8.342], [3.937, 0.0, 8.342], [3.937, 3.937, 8.342], [3.937, 7.873, 8.342], [7.873, 0.0, 8.342], [7.873, 3.937, 8.342], [7.873, 7.873, 8.342], [1.968, 1.968, 8.342], [1.968, 5.905, 8.342], [1.968, 9.842, 8.342], [5.905, 1.968, 8.342], [5.905, 5.905, 8.342], [5.905, 9.842, 8.342], [9.842, 1.968, 8.342], [9.842, 5.905, 8.342], [9.842, 9.842, 8.342], [1.987, 1.967, 11.103], [1.968, 5.905, 11.124], [1.95, 9.842, 11.103], [5.896, 1.958, 11.11], [5.906, 5.924, 11.102], [5.916, 9.833, 11.11], [9.831, 1.978, 11.11], [9.841, 5.886, 11.103], [9.851, 9.853, 11.11], [-0.016, 0.017, 11.135], [0.017, 3.936, 11.149], [-0.001, 7.856, 11.149], [3.954, -0.018, 11.138], [3.937, 3.954, 11.149], [3.92, 7.875, 11.149], [7.873, 0.001, 11.137], [7.856, 3.92, 11.136], [7.891, 7.89, 11.138], [18.974, 14.612, 14.096], [16.197, 13.896, 14.125], [13.429, 13.199, 14.188], [10.658, 12.516, 14.098], [19.673, 11.817, 14.009], [18.292, 17.384, 14.189], [15.519, 16.68, 14.048], [12.726, 15.972, 14.046], [9.942, 15.293, 14.125], [17.594, 20.151, 14.125], [14.812, 19.472, 14.048], [12.019, 18.765, 14.046], [21.055, 18.061, 14.187], [16.878, 11.118, 14.094], [14.106, 22.245, 14.188], [11.338, 21.548, 14.126], [20.372, 20.832, 14.095], [20.713, 13.534, 16.11], [17.956, 12.857, 16.109], [15.175, 12.172, 16.169], [12.362, 11.462, 16.17], [9.58, 10.777, 16.11], [20.028, 16.316, 16.17], [17.233, 15.63, 16.142], [14.456, 14.97, 16.131], [11.677, 14.258, 16.142], [19.319, 19.129, 16.169], [16.521, 18.41, 16.131], [13.769, 17.722, 16.076], [11.016, 17.034, 16.13], [18.633, 21.91, 16.108], [15.86, 21.187, 16.142], [13.08, 20.474, 16.131], [10.304, 19.814, 16.142], [18.979, 14.596, 18.214], [16.2, 13.901, 18.214], [13.421, 13.207, 18.214], [10.643, 12.512, 18.214], [19.674, 11.817, 18.214], [18.284, 17.375, 18.214], [15.506, 16.68, 18.214], [12.727, 15.986, 18.214], [9.948, 15.291, 18.214], [17.59, 20.154, 18.214], [14.811, 19.459, 18.214], [12.032, 18.764, 18.214], [21.063, 18.07, 18.214], [16.895, 11.123, 18.214], [14.116, 22.238, 18.214], [11.337, 21.543, 18.214], [20.368, 20.848, 18.214], [20.716, 13.554, 20.252], [17.937, 12.859, 20.252], [15.158, 12.165, 20.252], [12.379, 11.47, 20.252], [9.601, 10.775, 20.252], [20.021, 16.333, 20.252], [17.242, 15.638, 20.252], [14.464, 14.943, 20.252], [11.685, 14.249, 20.252], [19.326, 19.112, 20.252], [16.548, 18.417, 20.252], [13.769, 17.722, 20.252], [10.99, 17.028, 20.252], [18.632, 21.89, 20.252], [15.853, 21.196, 20.252], [13.074, 20.501, 20.252], [10.295, 19.806, 20.252]]}, "run_times": ["search of a film's placings with PET-MAD (122 atoms): 48 s on 16 vCPUs (AMD EPYC).", "r²SCAN+rVV10 relaxation of a slab, 5 runs (54 to 122 atoms): 23 to 139 s each on 16 vCPUs (AMD EPYC, Intel Xeon).", "r²SCAN+rVV10 relaxation of a joined cell (122 atoms): 244 s on 16 vCPUs (Intel Xeon).", "r²SCAN+rVV10 relaxation of a bare slab, 2 runs (54 atoms): 88 to 118 s each on 16 vCPUs (Intel Xeon).", "r²SCAN+rVV10 relaxation of a bare film in the DFT code, 2 runs (68 atoms): 92 to 220 s each on 16 vCPUs (Intel Xeon).", "r²SCAN+rVV10 single point of a crystal (2 atoms): 8 s on 16 vCPUs (Intel Xeon).", "HSE06 single point of a crystal (2 atoms): 16 s on 16 vCPUs (Intel Xeon).", "r²SCAN+rVV10 single point of a joined cell (122 atoms): 136 s on 16 vCPUs (Intel Xeon)."]}